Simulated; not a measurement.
{"formula": "Sc6Sn2C", "space_group": "Fm-3m", "property": "Bader charges", "method": {"name": "r²SCAN, with Bader's analysis of the density", "program": "our DFT code", "known_error": "In our tests on over 100 crystals, our DFT code's and VASP's mean charges of an element differed by 0.01 e in the median, and by about 0.3 e at most, in perchlorates, where our DFT code's match a calculation with all the electrons."}, "notes": ["A Bader charge is not an oxidation state: in a salt it's usually smaller, and in an alloy it also counts how the atoms share the space.", "Our own script averages the atoms' charges, and gives any maximum of the density on a bond between two like atoms of a non-metal or metalloid to those atoms.", "Electrons between the atoms, as in an electride, count as an atom's unless the density has a maximum there.", "The values leave out spin–orbit coupling."], "caution": "The crystal's structure or ground state is in some doubt; see the notes after the results.", "values": {"mean_charges_e": {"Sc": 1.27, "Sn": -2.37, "C": -2.42}, "mean_basin_volumes_Å3": {"Sc": 13.8, "Sn": 41.0, "C": 17.5}, "electrons_outside_the_atoms_per_formula_unit": 0.45}, "structure": {"cell": {"a": 9.057}, "sites": [["Sc", "24e", 0.2469, 0, 0], ["Sn", "8c", 0.25, 0.25, 0.25], ["C", "4a", 0, 0, 0]], "relaxed_in": "r²SCAN", "starting_structure": "a calculated one from the Alexandria database"}, "ground_state": {"method": "r²SCAN", "program": "our DFT code", "energy_above_hull_meV_per_atom": 39, "magnetic_order": "ferromagnetic"}, "notes_on_the_results": {"notes": ["The density has maxima away from the nuclei, whose 0.45 electrons per formula unit belong to no atom.", "The remaining notes are on the crystal's structure and ground state.", "DFT often gives a metal weak moments that the real one lacks, so this one's may not be real."]}, "run_times": {"this_property": ["Our DFT code, r²SCAN single point with Bader charges (9 atoms, 8×8×8 k-mesh, spin-polarised): 35 s on 4 vCPUs (AMD EPYC)."]}}